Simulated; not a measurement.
{"formula": "AsPoBr", "space_group": "P3m1", "property": "refractive index and optical absorption", "method": {"name": "r²SCAN+rVV10 by independent particles, moved to HSE06's gap, without excitons, local fields, phonons or spin–orbit coupling", "program": "dft", "known_error": "In our test on PbTe, whose gap spin–orbit coupling nearly closes, this method falsely made it a solar cell of 28% efficiency."}, "notes": ["Local fields would lower the index and the absorption most for light polarised perpendicular to its layers. In our tests on four layered semiconductors, that index less the one within the layers was 0.2 to 0.6 too high, so a large birefringence may be half the real one, and a small one many times too small or of the wrong sign. If p, d or f levels of Po form a band edge, spin–orbit coupling mixes them, which can shrink the spread between polarisations.", "The onsets share the error of HSE06's gap. We have no test against measurement on compounds of Po or At, and in our tests on 56 of Tl, Pb or Bi, HSE06 without spin–orbit coupling missed the measured gap by 0.5 eV on average, and was usually too wide.", "The remaining notes are on the crystal's structure and ground state.", "Nearly all the compounds of Po from which the hull is built are copies of like elements' compounds, so a missing competing phase is likelier than usual.", "Without spin–orbit coupling, the gap in r²SCAN+rVV10 of a compound of Pb, Bi or Po can be far wider than the real one, as it is in PbTe and Bi₂Te₃.", "With spin–orbit coupling a gap in r²SCAN+rVV10 is usually too narrow, so it needn't be nearer the real one than the gap without."], "caution": "Some of these results are doubtful; see the notes after them.", "values": {"refractive_index_at_long_wavelengths": 4.23, "electronic_permittivity": 17.9, "refractive_index_at_589_nm": 5.26, "refractive_index_at_589_nm_by_polarisation": {"across c": 5.49, "along c": 4.79}, "birefringence_at_long_wavelengths": 0.272, "birefringence_at_589_nm": 0.705, "abbe_number": null, "onset_of_direct_absorption_at_1_per_μm_eV": 0.57, "onset_above_band_gap_eV": 0.07, "onset_of_direct_absorption_at_10_per_μm_eV": 1.54, "direct_absorption_at_589_nm_per_μm": 36, "efficiency_of_an_ideal_solar_cell_0.5_μm_thick_by_direct_absorption_percent": 13.7}, "structure": {"cell": {"a": 4.038, "c": 6.196}, "sites": [["As", "1a", 0, 0, 0], ["Po", "1b", "1/3", "2/3", 0.2618], ["Br", "1c", "2/3", "1/3", 0.6943]], "relaxed_in": "r²SCAN+rVV10", "starting_structure": "a guess, made by putting other elements into another crystal's structure, with its cell estimated from like compounds, by learned potentials and a fit to DFT's volumes"}, "ground_state": {"method": "r²SCAN+rVV10", "program": "dft", "energy_above_hull_meV_per_atom": 4, "magnetic_order": "none"}, "notes_on_the_results": {"notes": ["Spin–orbit coupling takes much of HSE06's gap, so this spectrum, which lacks it, may be far from the real one.", "Every transition is moved up by 0.18 eV, which makes the least direct gap 0.50 eV, as in HSE06. That is also its band gap.", "The transition across r²SCAN+rVV10's least direct gap, at A, is allowed: its Kane energy 2|p|²/m is 1.18 eV, as a mean over polarisations (0.00 across c and 3.5 along c).", "Some polarisation reaches 1 per μm at 0.50 eV, and at 0.69 eV all of them do, a spread of 0.19 eV. By axis, it is first reached at 0.69 eV across c and 0.50 eV along c. In between, the strongest absorption falls back to 1.6 per μm, at 0.66 eV.", "Up to 8 eV, the mean ε₂, smoothed by 0.1 eV, has a peak of 28 at 3.1 eV.", "Light of 589 nm lies above the direct gap, so the index there is the real part of a complex one, which we haven't tested and which can change fast with the wavelength. The mean index doesn't rise from 656 nm to 486, where it is 5.25 and 4.78, so it has no Abbe number.", "Sunlight (AM1.5G) offers 66.6 mA/cm² above the band gap of 0.50 eV, of which a film 500 nm thick on a mirror, with no reflection at its front, absorbs 61.1. With only the radiative loss of a perfect absorber with that gap, a film's efficiency would be 13.7%.", "Where absorption is strong near so narrow a direct gap, a small error in that gap changes the index greatly, even at long wavelengths. So the index, the permittivity and any birefringence may be far off.", "Spin–orbit coupling, which is left out, narrows the least direct gap by 0.37 eV, and may move the onsets by as much. A solar cell's efficiency could be far from this one.", "Spin–orbit coupling may invert these bands, which would make this spectrum's edge false."]}, "run_times": {"this_property": ["HSE06 single point with band energies (3 atoms, 240 k-points, bands at 4 k-points): 26 s on 16 vCPUs (AMD EPYC).", "r²SCAN+rVV10 single point with independent-particle optics, 2 runs (3 atoms, 450 k-points): 12 s (1 k-point for the optics, 5 empty bands) and 2.5 min (17 empty bands, k·p interpolation between the k-points) on 4 vCPUs (AMD EPYC).", "Together these used 18 vCPU-minutes."]}}